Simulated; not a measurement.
{"formula": "Ba4Ir3O10", "space_group": "P2_1/c", "property": "surface energy and work function", "of": {"face": "(0 1 0)", "termination": "O, with IrO2 at 1.61 Å beneath it as cut"}, "method": {"name": "r²SCAN on a slab", "program": "dft"}, "notes": ["The cut isn't flat, but goes round some atoms.", "The cut breaks 20.6 Ba–O (2.67 to 3.16 Å) and 5.1 Ir–O (2.02 Å) bonds per nm², for the two new faces together.", "The slab is bare and stoichiometric. A learned potential (PET-OMat) chose its cut and starting positions, from which r²SCAN relaxed it.", "The values leave out spin–orbit coupling.", "The remaining notes are on the crystal's structure and ground state.", "Without a U, r²SCAN can turn an insulating oxide or halide with moments into a metal.", "r²SCAN can give a metal moments that are too large, or that the real one lacks, and can choose the wrong order."], "caution": "Some of these results are doubtful; see the notes after them.", "structure": {"cell": {"a": 7.274, "b": 13.117, "c": 5.786, "beta": 112.56}, "sites": [["Ba", "4e", 0.0833, 0.1374, 0.5354], ["Ba", "4e", 0.4843, 0.1103, 0.2381], ["Ir", "2a", 0, 0, 0], ["Ir", "4e", 0.2412, 0.6499, 0.6332], ["O", "4e", 0.0741, 0.151, 0.0224], ["O", "4e", 0.2224, 0.5256, 0.8393], ["O", "4e", 0.2114, 0.5416, 0.3662], ["O", "4e", 0.2367, 0.7273, 0.9318], ["O", "4e", 0.4695, 0.1491, 0.7296]], "relaxed_in": "r²SCAN", "starting_structure": "a measured one from the Crystallography Open Database", "slab": {"atoms": 34, "thickness_A": 13.1, "surface_cell": {"a": 5.79, "b": 7.27, "gamma": 112.6}}}, "values": {"surface_energy_J_per_m2": null, "work_function_eV": null}, "ground_state": {"method": "r²SCAN", "program": "dft", "energy_above_hull_meV_per_atom": 0, "magnetic_order": "ferromagnetic", "kind_of_order_is_decided_in_this_method": false}, "notes_on_the_results": {"notes": ["More than 3.5 Å below the face, neighbouring atoms move 0.5 Å against each other as the slab relaxes, so it may no longer be a piece of this crystal. So its figures are unreliable, and none is given as a value.", "The remaining notes are on the crystal's structure and ground state.", "The magnetic order is undecided, since the lowest states are too close to rank with confidence.", "Spin–orbit coupling takes the ground state's density of states at the Fermi level from 0.24 to 0.36 per eV per atom.", "Spin–orbit coupling takes the ground state's largest spin moment from 0.21 to 0.08 μB."], "on_the_method": {"known_error": "None applies, since it gives no value."}}, "run_times": {"this_property": ["The learned potential PET-OMat, first guess at the structure, which DFT may not use (34 atoms): 13 s on 4 vCPUs (AMD EPYC).", "The learned potential PET-OMat, screening and relaxations of candidate slabs, 4 runs: from 77 s (at most 96 atoms, 1 face) to 5.4 min (at most 96 atoms, 5 faces) on 16 vCPUs, summing to 14 min.", "r²SCAN relaxation in a fixed cell, 4 runs (spin-polarised, cell with vacuum): from 31 min (34 atoms, 35 k-points, 10 steps) to 2.0 h (68 atoms, 21 k-points, 11 steps) on 16 vCPUs (AMD EPYC), summing to 3.7 h.", "r²SCAN single point, 6 runs (spin-polarised): from 4.6 min (34 atoms, 400 k-points) to 27 min (34 atoms, 440 k-points) on 16 vCPUs (AMD EPYC), summing to 70 min.", "r²SCAN single point (68 atoms, 40 k-points, spin-polarised, cell with vacuum): 18 min on 32 vCPUs (AMD EPYC).", "r²SCAN single point with band energies (34 atoms, 80 k-points, bands at 29 k-points, spin-polarised, cell with vacuum): 10 min on 16 vCPUs (AMD EPYC).", "Together these used 94 vCPU-hours.", "These runs were for 4 cuts of its faces together."]}}